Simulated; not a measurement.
{"formula": "Sr2H3I", "space_group": "P-3m1", "property": "electronic permittivity and Born charges", "method": {"name": "HSE06 perturbation theory, with the ions held, on the structure from r²SCAN", "program": "dft", "known_error": "In our tests of HSE06 on 19 crystals without moments, the electronic permittivity was typically 2% from the measured one, and at worst 35% too low."}, "notes": ["The indices and the reflectance, at normal incidence, hold well below the gap and above the vibrations, and the polarisability is by Clausius and Mossotti's relation. A single permittivity is a mean over directions, and the single index and the reflectance follow from the mean electronic permittivity. The principal indices are listed lowest first, and the birefringence is their spread.", "Tensors have x along a and y in the plane of a and b, and a Born tensor is that of the atom at its site's listed position, with a row for each direction of the field. An element's sites are numbered in the structure's order.", "The structure's stability wasn't tested in HSE06.", "The values leave out spin–orbit coupling.", "The remaining notes are on the crystal's structure and ground state.", "The gap in r²SCAN is typically 20 to 30% too narrow, by our tests."], "values": {"electronic_permittivity": 4.15, "refractive_index": 2.04, "principal_refractive_indices": [2.016, 2.048, 2.048], "birefringence": 0.032, "reflectance_below_the_gap": 0.117, "electronic_polarisability_Å3_per_formula_unit": 14.6, "electronic_permittivity_tensor": [[4.19, 0, 0], [0, 4.19, 0], [0, 0, 4.06]], "born_charges_e": [{"site": "Sr", "mean": 2.25, "tensor": [[2.27, 0, 0], [0, 2.27, 0], [0, 0, 2.22]]}, {"site": "H1", "mean": -1.17, "tensor": [[-1.26, 0, 0], [0, -1.26, 0], [0, 0, -1.01]]}, {"site": "H2", "mean": -1.06, "tensor": [[-1.09, 0, 0], [0, -1.09, 0], [0, 0, -0.98]]}, {"site": "I", "mean": -1.22, "tensor": [[-1.09, 0, 0], [0, -1.09, 0], [0, 0, -1.47]]}]}, "structure": {"cell": {"a": 4.237, "c": 7.672}, "sites": [["Sr", "2d", "1/3", "2/3", 0.1785], ["H", "1a", 0, 0, 0], ["H", "2d", "1/3", "2/3", 0.8568], ["I", "1b", 0, 0, 0.5]], "relaxed_in": "r²SCAN", "starting_structure": "a calculated one from the Materials Project"}, "ground_state": {"method": "r²SCAN", "program": "dft", "energy_above_hull_meV_per_atom": 2, "magnetic_order": "none"}, "notes_on_the_results": {"notes": ["The field's first k-mesh was too coarse, so HSE06's response is from a finer one."]}, "run_times": {"this_property": ["HSE06 single point (6 atoms, 36 k-points): 9 s on 16 vCPUs (AMD EPYC).", "HSE06 DFPT permittivity and Born charges with their ground state, 2 runs (6 atoms): 93 s (36 k-points) and 6.6 min (108 k-points, 144-point k-mesh for the field's response in a reduced basis, 1,176-point k-mesh for the sum of the electric susceptibility, 18-point k-mesh for the exact exchange in that response) on 16 vCPUs.", "Together these used 2.2 vCPU-hours."]}}